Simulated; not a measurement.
{"material": "amorphous Hf₀.₇Ta₀.₃O₂.₁₅ on monolayer MoSe₂", "family": "amorphous insulators on monolayer channels", "design": {"channel": "MoSe2", "host": "Hf", "guest": "Ta", "share": 0.3, "nitrogen": 0}, "what": "one periodic stack of amorphous Hf₀.₇Ta₀.₃O₂.₁₅ and monolayer MoSe₂, with two interfaces", "formula": "Hf28Mo12Ta12H8O90Se24", "method": "A stack is periodic, with one perfect trigonal prismatic sheet of 12 formula units between the two faces of a film of the insulator. The film was melted and quenched alone by the learned potential PET-MAD, with every mass set to 25 u, and four hydrogens on each face, which extra anions balance (two H₂O in an oxide). Restraints kept it within 21 Å, the anions apart, and each hydrogen on an anion near its face. That potential, with D3's dispersion, laid the sheet on the film and set the stack's height. Then r²SCAN+rVV10 relaxed its atoms for up to about eight steps at Γ, and r²SCAN at one other k-point lined up the sheet and the film's middle by the potentials at their atoms. The insulator's edges are medians over 6 cells of the glass alone, which PET-MAD quenched and r²SCAN relaxed. They are from PBE0 with 1/ε∞ of exact exchange, in one snapshot of PET-MAD's zero-point and 300 K vibrations. The sheet is cut from the 2H crystal, as r²SCAN+rVV10 relaxes that. Its edges are the free sheet's in HSE06, each moved as spin–orbit coupling moves r²SCAN's. The code is our DFT code, but for the crystal, the spin–orbit shifts and the glass's ε∞, which are VASP's.", "check_against_measurements": {"summary": "This method failed its check, against 20 barriers for holes by photoemission on MoS₂ and WS₂ of one or more layers. A change of insulator was 1.31 eV off (root mean square), where 0.5 was allowed and predicting no change gives 1.28. The values were 1.0 eV off, and the worst, one each of TiO₂ and ZnO, 2.5 eV. Three changes of channel on silica were 0.95 eV off, against 0.57. Six conduction edges by internal photoemission were from 0.4 eV too low to 1.4 eV too high. These figures are from before hydrogen was tethered to the anions in the melt. The channel's gap, which the barrier for electrons subtracts, is unchecked, as are the density, the permittivity and the bonds.", "properties": {}}, "caveats": ["The barriers rest on the dipoles of the film's faces, which the potential and the assumed amount of hydrogen set, and the standard errors leave that out. The potential feels no long-range field, and nothing keeps a film unpolarised. So a stack's barriers are for the film's middle, between faces whose own can differ by 2 eV. An insulator that is grown on a sheet may meet it quite differently, and its screening of the sheet's gap isn't included.", "A stack has a gap if r²SCAN gives it over 0.3 eV at its one k-point. The others are averaged in, and the mean is unsound if they are the majority.", "By our own rule, a cell is partly crystallised if its cations' strongest Bragg peak is over half a perfect crystal's. Glassy ones have 0.15 to 0.4 of it, and some lie between.", "The hybrid's gaps of these glasses can miss those of real films by about 2 eV either way. Silica's is 9.9 eV against a measured 8.9 (Afanas'ev and Stesmans, 2000).", "The quick quench leaves defects in some films, such as molecules of water, or silicon with under four anions."], "this_stack": {"electron_barrier_ev": 1.659, "hole_barrier_ev": 2.306, "r2scan_gap_at_one_k_point_ev": 2.002}, "mean_of_all_stacks": {"electron_barrier_ev": 1.272, "hole_barrier_ev": 2.693, "percent_with_a_gap": 100.0}, "partly_crystallised": false, "strongest_bragg_peak_of_the_cations": 0.255, "closest_pair_across_without_hydrogen": {"atoms": "Se–O", "angstrom": 2.91}, "hydrogens_on_no_anion": 0, "oxygens_with_two_or_more_hydrogens": 0, "quench_ps": 14.1, "structure_from_learned_potential": {"lattice_angstrom": [[11.46, 0.0, 0.0], [-5.73, 9.924, 0.0], [0.0, 0.0, 25.787]], "sites_fractional": [["Mo", 0.1714, 0.6792, 0.0707], ["Se", 0.8386, 0.3462, 0.0065], ["Se", 0.8372, 0.3448, 0.1347], ["Mo", 0.3376, 0.0126, 0.0701], ["Se", 0.0045, 0.6806, 0.007], ["Se", 0.0041, 0.6786, 0.135], ["Mo", 0.1711, 0.1799, 0.0706], ["Se", 0.8387, 0.8492, 0.0091], ["Se", 0.8377, 0.846, 0.1365], ["Mo", 0.3377, 0.5129, 0.0701], ["Se", 0.0034, 0.1787, 0.0071], ["Se", 0.0064, 0.1816, 0.1356], ["Mo", 0.5049, 0.8455, 0.071], ["Se", 0.1709, 0.5129, 0.0062], ["Se", 0.1717, 0.5131, 0.1348], ["Mo", 0.5034, 0.3451, 0.0702], ["Se", 0.1698, 0.0121, 0.0064], ["Se", 0.1732, 0.0147, 0.1351], ["Mo", 0.6713, 0.68, 0.0719], ["Se", 0.3373, 0.3457, 0.0058], ["Se", 0.3375, 0.3469, 0.1338], ["Mo", 0.8383, 0.0142, 0.0725], ["Se", 0.5065, 0.6799, 0.0066], ["Se", 0.5033, 0.6784, 0.1353], ["Mo", 0.6712, 0.1785, 0.0702], ["Se", 0.3381, 0.8451, 0.0064], ["Se", 0.3384, 0.8469, 0.1344], ["Mo", 0.8382, 0.5122, 0.071], ["Se", 0.5046, 0.1791, 0.0058], ["Se", 0.5046, 0.1785, 0.1334], ["Mo", 0.0052, 0.8471, 0.0718], ["Se", 0.6723, 0.5142, 0.0079], ["Se", 0.6698, 0.5103, 0.1347], ["Mo", 0.0053, 0.3463, 0.0708], ["Se", 0.6724, 0.0118, 0.007], ["Se", 0.6698, 0.013, 0.1355], ["Hf", 0.6723, 0.1174, 0.681], ["O", 0.6638, 0.0619, 0.3198], ["O", 0.4574, 0.0339, 0.3849], ["Ta", 0.5611, 0.4251, 0.2866], ["O", 0.2403, 0.7219, 0.5529], ["O", 0.5897, 0.7396, 0.3163], ["O", 0.8046, 0.7782, 0.4751], ["O", 0.3, 0.5133, 0.7156], ["Hf", 0.0869, 0.6402, 0.8071], ["Hf", 0.1144, 0.1256, 0.7995], ["O", 0.9637, 0.0455, 0.487], ["O", 0.5798, 0.9731, 0.4897], ["Hf", 0.2616, 0.9629, 0.4159], ["Hf", 0.962, 0.2382, 0.5962], ["O", 0.0175, 0.0832, 0.3637], ["O", 0.2353, 0.8913, 0.6183], ["O", 0.6857, 0.2604, 0.4019], ["Ta", 0.4429, 0.3558, 0.8406], ["Hf", 0.0916, 0.4284, 0.3659], ["O", 0.6684, 0.34, 0.2905], ["Ta", 0.1805, 0.4167, 0.4758], ["Hf", 0.9944, 0.2724, 0.7257], ["O", 0.1019, 0.2853, 0.3055], ["O", 0.3259, 0.5874, 0.4802], ["O", 0.3385, 0.9449, 0.7151], ["O", 0.4792, 0.326, 0.6027], ["O", 0.1342, 0.3154, 0.7854], ["O", 0.9479, 0.0564, 0.5943], ["O", 0.7503, 0.195, 0.4842], ["O", 0.4643, 0.4678, 0.7846], ["O", 0.2928, 0.3194, 0.5007], ["O", 0.1189, 0.0078, 0.5468], ["O", 0.2269, 0.0751, 0.7638], ["O", 0.7697, 0.8097, 0.6021], ["Hf", 0.8696, 0.4853, 0.7161], ["O", 0.8492, 0.117, 0.6706], ["O", 0.0628, 0.4599, 0.4388], ["O", 0.2783, 0.5674, 0.3507], ["O", 0.5428, 0.5622, 0.5528], ["O", 0.1703, 0.3263, 0.4099], ["O", 0.2658, 0.2292, 0.8547], ["O", 0.4923, 0.2389, 0.8093], ["Ta", 0.9026, 0.7807, 0.8514], ["Ta", 0.144, 0.8365, 0.6882], ["O", 0.9944, 0.6581, 0.6685], ["O", 0.8143, 0.7764, 0.3713], ["O", 0.4111, 0.9605, 0.545], ["Hf", 0.3957, 0.7861, 0.4951], ["O", 0.673, 0.5109, 0.3507], ["O", 0.2494, 0.8208, 0.4629], ["Ta", 0.1982, 0.5249, 0.6613], ["Hf", 0.4806, 0.3821, 0.5308], ["O", 0.5816, 0.0068, 0.7415], ["Hf", 0.9047, 0.9362, 0.4209], ["O", 0.0298, 0.4673, 0.6151], ["O", 0.822, 0.288, 0.7203], ["O", 0.3928, 0.3707, 0.324], ["O", 0.4898, 0.8287, 0.4153], ["O", 0.1471, 0.5136, 0.8451], ["Hf", 0.3093, 0.5316, 0.7932], ["O", 0.5059, 0.7048, 0.7693], ["O", 0.5508, 0.0285, 0.6185], ["O", 0.9811, 0.0846, 0.7399], ["Ta", 0.4605, 0.6931, 0.367], ["O", 0.4004, 0.046, 0.2636], ["O", 0.5803, 0.2267, 0.689], ["O", 0.2747, 0.1566, 0.4041], ["O", 0.9864, 0.967, 0.8457], ["O", 0.2258, 0.1018, 0.2965], ["O", 0.0956, 0.7772, 0.7573], ["O", 0.8745, 0.4737, 0.5274], ["O", 0.6509, 0.5912, 0.2536], ["O", 0.1685, 0.7182, 0.242], ["Hf", 0.8964, 0.9621, 0.671], ["O", 0.4091, 0.8125, 0.3127], ["O", 0.6952, 0.4961, 0.7274], ["O", 0.9874, 0.754, 0.558], ["O", 0.7838, 0.7021, 0.7988], ["O", 0.3818, 0.5009, 0.8663], ["O", 0.7737, 0.1997, 0.5868], ["O", 0.5788, 0.2469, 0.5269], ["O", 0.9003, 0.5138, 0.7909], ["O", 0.8969, 0.2961, 0.3426], ["Ta", 0.4788, 0.9907, 0.3156], ["O", 0.5133, 0.8049, 0.6638], ["O", 0.051, 0.9277, 0.6744], ["Hf", 0.7054, 0.6104, 0.4227], ["Hf", 0.3823, 0.8272, 0.6111], ["Ta", 0.6083, 0.1051, 0.5458], ["O", 0.409, 0.2893, 0.7054], ["Hf", 0.2033, 0.8849, 0.5396], ["Hf", 0.1708, 0.1207, 0.4819], ["Ta", 0.5673, 0.3894, 0.6664], ["O", 0.0328, 0.7307, 0.862], ["O", 0.2868, 0.701, 0.7865], ["Hf", 0.9109, 0.8853, 0.5454], ["O", 0.9401, 0.7437, 0.2833], ["Hf", 0.5615, 0.6885, 0.609], ["O", 0.0067, 0.5522, 0.3339], ["Ta", 0.0822, 0.7238, 0.3022], ["O", 0.5817, 0.4346, 0.8937], ["O", 0.7517, 0.8138, 0.7079], ["O", 0.6147, 0.4479, 0.4718], ["O", 0.337, 0.5839, 0.6138], ["O", 0.0764, 0.933, 0.4346], ["Hf", 0.7467, 0.3717, 0.475], ["Hf", 0.9313, 0.5655, 0.5934], ["O", 0.0966, 0.3148, 0.6589], ["Hf", 0.6475, 0.0678, 0.422], ["Hf", 0.4151, 0.1399, 0.7418], ["Hf", 0.7693, 0.7662, 0.2952], ["Hf", 0.8708, 0.1052, 0.3266], ["O", 0.8355, 0.9577, 0.2781], ["Hf", 0.7898, 0.4077, 0.3525], ["O", 0.5308, 0.6074, 0.4081], ["O", 0.8326, 0.5231, 0.4193], ["Hf", 0.4336, 0.8161, 0.7323], ["O", 0.306, 0.0599, 0.4873], ["O", 0.4657, 0.3111, 0.2297], ["O", 0.5604, 0.5606, 0.6673], ["O", 0.5054, 0.7933, 0.5598], ["O", 0.7858, 0.0225, 0.3971], ["Hf", 0.6354, 0.642, 0.7425], ["Ta", 0.2233, 0.2123, 0.3437], ["O", 0.7636, 0.4564, 0.6362], ["O", 0.1944, 0.8584, 0.3463], ["O", 0.2548, 0.7176, 0.676], ["O", 0.7831, 0.7116, 0.9078], ["O", 0.0605, 0.4844, 0.7248], ["O", 0.0711, 0.324, 0.5321], ["H", 0.3233, 0.0637, 0.273], ["H", 0.1346, 0.3245, 0.2717], ["H", 0.4475, 0.2196, 0.2262], ["H", 0.2467, 0.772, 0.2206], ["H", 0.0841, 0.422, 0.8544], ["H", 0.6362, 0.3944, 0.9012], ["H", 0.703, 0.6218, 0.9062], ["H", 0.3283, 0.4872, 0.8968]]}, "structure_after_r2scan": {"lattice_angstrom": [[11.46, 0.0, 0.0], [-5.73, 9.924, 0.0], [0.0, 0.0, 25.787]], "sites_fractional": [["Mo", 0.2541, 0.7505, 0.0737], ["Se", 0.9222, 0.4168, 0.0093], ["Se", 0.9219, 0.4171, 0.1385], ["Mo", 0.4215, 0.0835, 0.074], ["Se", 0.0876, 0.7503, 0.0088], ["Se", 0.0874, 0.7513, 0.1377], ["Mo", 0.2552, 0.251, 0.0742], ["Se", 0.9211, 0.9173, 0.0096], ["Se", 0.9217, 0.9164, 0.1386], ["Mo", 0.4217, 0.5851, 0.0736], ["Se", 0.0882, 0.2499, 0.0097], ["Se", 0.0885, 0.2505, 0.1389], ["Mo", 0.5882, 0.917, 0.0741], ["Se", 0.2543, 0.5836, 0.0092], ["Se", 0.2551, 0.5845, 0.1382], ["Mo", 0.5877, 0.4169, 0.0743], ["Se", 0.2555, 0.0847, 0.0094], ["Se", 0.2541, 0.0831, 0.1381], ["Mo", 0.7549, 0.75, 0.0739], ["Se", 0.421, 0.4174, 0.0096], ["Se", 0.4215, 0.42, 0.138], ["Mo", 0.9215, 0.0836, 0.0743], ["Se", 0.5889, 0.7511, 0.0094], ["Se", 0.5885, 0.7505, 0.1386], ["Mo", 0.7556, 0.2502, 0.0738], ["Se", 0.4215, 0.9171, 0.0095], ["Se", 0.4207, 0.9163, 0.1384], ["Mo", 0.9219, 0.5835, 0.0737], ["Se", 0.5882, 0.2505, 0.0096], ["Se", 0.5897, 0.2504, 0.138], ["Mo", 0.088, 0.9173, 0.0734], ["Se", 0.7546, 0.5824, 0.0102], ["Se", 0.7558, 0.5833, 0.1384], ["Mo", 0.0884, 0.4169, 0.074], ["Se", 0.7552, 0.0833, 0.0096], ["Se", 0.7546, 0.0837, 0.1387], ["Hf", 0.6513, 0.101, 0.6808], ["O", 0.6425, 0.0418, 0.3195], ["O", 0.4312, 0.0108, 0.382], ["Ta", 0.5337, 0.402, 0.2847], ["O", 0.2204, 0.7059, 0.5527], ["O", 0.566, 0.7168, 0.3154], ["O", 0.7812, 0.7552, 0.4733], ["O", 0.2809, 0.503, 0.7148], ["Hf", 0.0673, 0.6335, 0.8101], ["Hf", 0.0966, 0.1133, 0.7983], ["O", 0.9377, 0.0225, 0.4859], ["O", 0.5585, 0.9518, 0.4878], ["Hf", 0.2387, 0.9441, 0.4147], ["Hf", 0.9421, 0.2191, 0.5953], ["O", 0.9956, 0.0652, 0.3638], ["O", 0.2162, 0.8787, 0.617], ["O", 0.6583, 0.2377, 0.4], ["Ta", 0.4252, 0.3424, 0.8396], ["Hf", 0.0666, 0.4082, 0.3658], ["O", 0.6403, 0.315, 0.2891], ["Ta", 0.1598, 0.3978, 0.475], ["Hf", 0.9735, 0.2563, 0.7241], ["O", 0.0801, 0.2666, 0.3051], ["O", 0.305, 0.5697, 0.4791], ["O", 0.3192, 0.9275, 0.7128], ["O", 0.4641, 0.3111, 0.6014], ["O", 0.1146, 0.3022, 0.7835], ["O", 0.9271, 0.037, 0.5939], ["O", 0.7273, 0.1741, 0.4814], ["O", 0.4435, 0.4521, 0.783], ["O", 0.2723, 0.3009, 0.4993], ["O", 0.0953, 0.9891, 0.5456], ["O", 0.2052, 0.0566, 0.7628], ["O", 0.7464, 0.7909, 0.6004], ["Hf", 0.8518, 0.4686, 0.7156], ["O", 0.8286, 0.1018, 0.6695], ["O", 0.0407, 0.4409, 0.4387], ["O", 0.2526, 0.5509, 0.3499], ["O", 0.5229, 0.5439, 0.5507], ["O", 0.1494, 0.3083, 0.4093], ["O", 0.2478, 0.2155, 0.853], ["O", 0.472, 0.2246, 0.8073], ["Ta", 0.876, 0.7728, 0.8521], ["Ta", 0.1235, 0.8179, 0.6867], ["O", 0.9748, 0.6403, 0.6667], ["O", 0.7931, 0.7543, 0.3694], ["O", 0.3914, 0.9443, 0.5433], ["Hf", 0.373, 0.7673, 0.4944], ["O", 0.6483, 0.4898, 0.3483], ["O", 0.2287, 0.804, 0.462], ["Ta", 0.1788, 0.5064, 0.6587], ["Hf", 0.4593, 0.3631, 0.5293], ["O", 0.5614, 0.9862, 0.7399], ["Hf", 0.8801, 0.9136, 0.4198], ["O", 0.0094, 0.4478, 0.6121], ["O", 0.7991, 0.2701, 0.7211], ["O", 0.3678, 0.352, 0.3231], ["O", 0.4672, 0.8106, 0.4123], ["O", 0.1248, 0.4997, 0.8445], ["Hf", 0.2864, 0.5158, 0.7927], ["O", 0.4857, 0.6892, 0.7688], ["O", 0.5327, 0.014, 0.6171], ["O", 0.9655, 0.0703, 0.7374], ["Ta", 0.4369, 0.6716, 0.3659], ["O", 0.3772, 0.0265, 0.2614], ["O", 0.5595, 0.2098, 0.689], ["O", 0.2539, 0.1387, 0.4038], ["O", 0.9638, 0.9581, 0.8431], ["O", 0.2023, 0.0788, 0.2978], ["O", 0.0771, 0.7619, 0.7563], ["O", 0.8494, 0.4545, 0.5259], ["O", 0.622, 0.567, 0.2512], ["O", 0.1587, 0.6926, 0.2466], ["Hf", 0.8771, 0.9465, 0.6706], ["O", 0.3881, 0.7941, 0.3081], ["O", 0.6772, 0.4811, 0.7263], ["O", 0.9664, 0.7349, 0.5564], ["O", 0.7598, 0.6859, 0.7995], ["O", 0.3623, 0.4872, 0.8648], ["O", 0.755, 0.1801, 0.5836], ["O", 0.5574, 0.2273, 0.525], ["O", 0.8876, 0.5016, 0.7901], ["O", 0.8729, 0.2724, 0.3435], ["Ta", 0.458, 0.9725, 0.3128], ["O", 0.4905, 0.7846, 0.6621], ["O", 0.0289, 0.9078, 0.6731], ["Hf", 0.6821, 0.5889, 0.4209], ["Hf", 0.3643, 0.8163, 0.6103], ["Ta", 0.5889, 0.0868, 0.5433], ["O", 0.3881, 0.2727, 0.7041], ["Hf", 0.1818, 0.8682, 0.5387], ["Hf", 0.1462, 0.1017, 0.4809], ["Ta", 0.5483, 0.3732, 0.6658], ["O", 0.0039, 0.7194, 0.8631], ["O", 0.2641, 0.6854, 0.7857], ["Hf", 0.888, 0.8648, 0.5443], ["O", 0.9141, 0.7165, 0.2788], ["Hf", 0.5385, 0.6682, 0.6073], ["O", 0.9783, 0.5267, 0.3335], ["Ta", 0.0546, 0.6981, 0.3018], ["O", 0.5599, 0.4215, 0.8941], ["O", 0.7318, 0.7972, 0.7069], ["O", 0.5925, 0.4282, 0.4703], ["O", 0.3165, 0.5567, 0.6117], ["O", 0.054, 0.9156, 0.4332], ["Hf", 0.7239, 0.3513, 0.4728], ["Hf", 0.9102, 0.5452, 0.592], ["O", 0.0779, 0.297, 0.6576], ["Hf", 0.6236, 0.0454, 0.4194], ["Hf", 0.393, 0.1234, 0.7407], ["Hf", 0.7446, 0.7406, 0.2935], ["Hf", 0.8487, 0.083, 0.3254], ["O", 0.8122, 0.9326, 0.2784], ["Hf", 0.7629, 0.3837, 0.3504], ["O", 0.5066, 0.5868, 0.4075], ["O", 0.8077, 0.501, 0.417], ["Hf", 0.4118, 0.7956, 0.7309], ["O", 0.2818, 0.0409, 0.4865], ["O", 0.4342, 0.2802, 0.2301], ["O", 0.5415, 0.5442, 0.6664], ["O", 0.4816, 0.7744, 0.5592], ["O", 0.7624, 0.9996, 0.3958], ["Hf", 0.6147, 0.6255, 0.7419], ["Ta", 0.1999, 0.1922, 0.3435], ["O", 0.7447, 0.4359, 0.6356], ["O", 0.1621, 0.8285, 0.3479], ["O", 0.2332, 0.6995, 0.6732], ["O", 0.7571, 0.7208, 0.9088], ["O", 0.0378, 0.4634, 0.7202], ["O", 0.0497, 0.2998, 0.5305], ["H", 0.2986, 0.04, 0.2721], ["H", 0.1142, 0.3058, 0.2714], ["H", 0.4198, 0.1893, 0.229], ["H", 0.252, 0.7191, 0.2544], ["H", 0.0616, 0.4096, 0.8555], ["H", 0.6162, 0.3841, 0.9031], ["H", 0.6761, 0.6323, 0.9087], ["H", 0.3115, 0.4742, 0.8961]]}, "definitions": "The barrier for holes is the channel's valence edge less the insulator's, and that for electrons is the insulator's conduction edge less the channel's. By our own rule, the glass's valence edge passes over one filled level for every 20 anions, which in oxides usually puts it 0.2 to 0.7 eV under the highest, and with nitrogen can put it further. Its conduction edge passes over up to as many empty levels that are spread over fewer than ten atoms.", "run_times": ["r²SCAN and HSE06 on the channel in our DFT code, 2 runs (3 to 12 atoms): 10 to 58 s each on 16 vCPUs (AMD EPYC).", "melt, quench and vibrations of the glass with PET-MAD, 6 runs (104 atoms): 1,465 to 3,469 s each on 4 vCPUs (AMD EPYC, Intel Xeon).", "r²SCAN relaxation of the glass in our DFT code, 6 runs (104 atoms): 164 to 480 s each on 16 vCPUs (AMD EPYC).", "levels of the glass in our DFT code, once with HSE06 and twice with dielectric-dependent PBE0, 6 runs (104 atoms): 425 to 805 s each on 16 vCPUs (AMD EPYC, Intel Xeon).", "melt and quench of the film with PET-MAD, 16 runs (138 atoms): 1,386 to 2,705 s each on 4 vCPUs (AMD EPYC, Intel Xeon).", "relaxation of the sheet on the film with PET-MAD and D3, 16 runs (174 atoms): 531 to 1,903 s each on 4 vCPUs (AMD EPYC).", "r²SCAN+rVV10 relaxation of the stack in our DFT code, 16 runs (174 atoms): 108 to 209 s each on 16 vCPUs (AMD EPYC, Intel Xeon)."]}